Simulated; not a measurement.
{"formula": "Rb", "space_group": "Im-3m", "property": "relaxed structure and ground state", "method": {"name": "LDA", "program": "dft", "in_general": "The crystal is relaxed with density functional theory in a plane-wave PAW code, using LDA, the local density approximation, with spin. DFT starts from a learned potential's guess (PET-MAD or PET-OMat) where that lies near the starting structure, and from the starting structure too where the guess goes far. A few collinear magnetic orders are tried wherever a moment survives, and the relaxation keeps the starting symmetry unless such an order lowers it. All this is at 0 K, for perfectly ordered crystals, without zero-point energy, spin–orbit coupling, a Hubbard U or long-range dispersion forces."}, "structure": {"cell": {"a": 5.377}, "sites": [["Rb", "2a", 0, 0, 0]], "relaxed_in": "LDA", "starting_structure": "a measured one from the Crystallography Open Database", "before_relaxation": {"space_group": "Im-3m", "cell": {"a": 5.609}, "sites": [["Rb", "2a", 0, 0, 0]]}}, "values": {"volume_Å3_per_atom": 77.71, "density_g_per_cm3": 1.83, "formation_energy_eV_per_atom": 0.0, "band_gap_eV": 0.0, "magnetic_order": "none"}, "measured": ["Measured at 77 K: a = 5.609 Å (Kelly and Pearson, Canadian Journal of Physics, 1955; COD 9012877). The relaxed volume is 11.9% smaller."], "notes_on_the_results": {"notes": ["Relaxed Rb: space group Im-3m, 1 atom in the primitive cell, 77.71 Å³ per atom, 1.83 g/cm³", "Neighbours: Rb has 8 Rb at 4.66 Å [cube].", "Formation energy: 0.000 eV per atom, from bcc Rb (space group Im-3m).", "Magnetism: no moments survive from a start with parallel spins.", "Band gap (LDA): none, so it is a metal. The density of states at the Fermi level, averaged over about 0.1 eV, is 0.89 per eV per atom."]}, "run_times": {"this_calculation": ["LDA single point (1 atom, 5×5×5 k-mesh, spin-polarised): 1 s on 4 vCPUs (AMD EPYC).", "LDA relaxation, 2 runs (1 atom): 3 s (10×10×10 k-mesh, 6 steps) and 3 s (14×14×14 k-mesh, 4 steps) on 4 vCPUs (AMD EPYC).", "LDA single point with band energies (1 atom, 9×9×9 k-mesh, bands at 107 k-points): 2 s on 4 vCPUs (AMD EPYC).", "Together these used 36 vCPU-seconds."]}}